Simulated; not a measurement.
{"formula": "VFeRhGa", "space_group": "F-43m", "property": "orbital make-up of the electronic states", "method": {"name": "r²SCAN, with Löwdin's projections of the states", "program": "our DFT code", "known_error": "In our tests on 61 crystals, our DFT code and VASP agreed within 0.05 eV on a centre and 1 point on a share nine times in ten, but another choice of orbitals often changes a share by 10 to 60% of itself, and typically moves a centre by 0.1 eV, or by 0.3 for an early metal's d and 0.7 for a metal's p."}, "notes": ["Our DFT code projects the states on free atoms' orbitals, made orthogonal by Löwdin's method, and our own script averages over energy, so counts and shares are approximate.", "A shell's centre is the mean energy of the middle 80% of its filled states, over all its element's atoms, and its marks are the means around their 10% and 90% points. Its count includes its share of the bonds, so a formally empty shell has one too.", "Energies are from the Fermi level, and states are counted down to −12 eV, or −17 for V 3d, Ga 4s and Ga 4p. A shell may have gaps between its marks, so its centre is a mean and needn't be a level. Weight in a distant band can pull a mark far out, and the centre too.", "Densities of states are of both spins, and are converged to about 5%, except beside narrow peaks and in dips. Those at the Fermi level are averaged over about 0.1 eV, so beside a steep edge they take in its tail.", "The rest of the states lies in shells that aren't named, such as most elements' outer s, or in no orbital, as between the atoms. Most metals' empty p shells aren't projected on, so their neighbours' counts and shares take in part of that weight.", "The remaining notes are on the crystal's structure and ground state.", "r²SCAN puts the magnetic metals Cr, Fe and Co too low in energy beside many of their compounds, so one that has been made can seem unstable, most of all where that element is among its competing phases.", "r²SCAN can give a metal moments that are too large, or that the real one lacks, and can choose the wrong order."], "caution": "The crystal's structure or ground state is in some doubt; see the notes after the results.", "structure": {"cell": {"a": 5.92}, "sites": [["V", "4a", 0, 0, 0], ["Fe", "4c", 0.25, 0.25, 0.25], ["Rh", "4d", 0.75, 0.75, 0.75], ["Ga", "4b", 0.5, 0.5, 0.5]], "relaxed_in": "r²SCAN", "starting_structure": "a calculated one from the Open Quantum Materials Database"}, "values": {"filled_shells": {"V 3d": {"electrons_per_atom": 3.8, "centre_eV": -2.37, "lower_mark_eV": -4.9, "upper_mark_eV": -0.6}, "Fe 3d": {"electrons_per_atom": 6.8, "centre_eV": -2.26, "lower_mark_eV": -4.3, "upper_mark_eV": -0.6}, "Rh 4d": {"electrons_per_atom": 8.3, "centre_eV": -3.51, "lower_mark_eV": -5.2, "upper_mark_eV": -1.5}, "Ga 4s": {"electrons_per_atom": 1.2, "centre_eV": -7.83, "lower_mark_eV": -9.3, "upper_mark_eV": -3.1}, "Ga 4p": {"electrons_per_atom": 2.6, "centre_eV": -3.82, "lower_mark_eV": -6.1, "upper_mark_eV": -1.1}}, "states_at_the_fermi_level_per_eV_per_atom": 0.37, "mean_states_per_eV_per_atom_in_ranges_from_the_fermi_level": {"−1.5 to 0 eV": 0.83, "−0.3 to 0 eV": 0.55, "0 to 0.3 eV": 0.4, "0 to 1.5 eV": 1.03}, "shares_at_the_fermi_level_percent": {"V 3d": 35, "Fe 3d": 30, "Rh 4d": 21, "Ga 4p": 9, "Ga 4s": 1, "the rest": 5}, "states_at_the_fermi_level_per_eV_per_atom_of_its_element": {"V 3d": 0.51, "Fe 3d": 0.43, "Rh 4d": 0.3, "Ga 4s": 0.009, "Ga 4p": 0.13}}, "ground_state": {"method": "r²SCAN", "program": "our DFT code", "energy_above_hull_meV_per_atom": 51, "magnetic_order": "antiferromagnetic"}, "notes_on_the_results": {"notes": ["Within 1.5 eV of the Fermi level the density of states, per eV and atom and averaged over about 0.1 eV, is highest (1.97) at +1.05 eV. It stays above half of that from +0.68 to +1.23 eV. Within 1.5 eV of the Fermi level it is lowest (0.34) at +0.05 eV.", "The remaining notes are on the crystal's structure and ground state.", "In its magnetic order, a distortion strains the crystal by up to 1.5%, which is averaged out in the structure that is given."]}, "run_times": {"this_property": ["Our DFT code, r²SCAN single point with density of states (16 atoms, 6×6×6 k-mesh, 11×11×11 k-mesh for the density of states, spin-polarised): 2.2 min on 16 vCPUs (AMD EPYC)."]}}